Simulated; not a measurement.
{"formula": "InTeCl", "space_group": "P2_1/c", "property": "refractive index and optical absorption", "method": {"name": "r²SCAN+rVV10 by independent particles, moved to HSE06's gap, without excitons, local fields, phonons or spin–orbit coupling", "program": "dft", "known_error": "In our tests on 54 crystals with direct gaps over 1.2 eV, it missed the refractive index measured below the gap by 3% on average, while Abbe numbers were about a quarter too high, and absorption near the edge was often only half the measured."}, "notes": ["Local fields would lower the index and the absorption most for light polarised perpendicular to its layers. In our tests on four layered semiconductors, that index less the one within the layers was 0.2 to 0.6 too high, so a large birefringence may be half the real one, and a small one many times too small or of the wrong sign. If p, d or f levels of Te form a band edge, spin–orbit coupling mixes them, which can shrink the spread between polarisations.", "The onsets share the error of HSE06's gap. In our tests on 150 semiconductors to which it gave 1 to 4 eV, HSE06 missed the measured gap by 0.3 eV on average, and was up to about 1 eV too narrow in ionic ones.", "The remaining notes are on the crystal's structure and ground state.", "The gap in r²SCAN+rVV10 is typically 20 to 30% too narrow, by our tests.", "With spin–orbit coupling a gap in r²SCAN+rVV10 is usually too narrow, so it needn't be nearer the real one than the gap without."], "caution": "Some of these results are doubtful; see the notes after them.", "structure": {"cell": {"a": 7.413, "b": 14.213, "c": 7.059, "beta": 93.99}, "sites": [["In", "4e", 0.1777, 0.1889, 0.3678], ["In", "4e", 0.2066, 0.0246, 0.8727], ["Te", "4e", 0.1599, -0.0017, 0.2658], ["Te", "4e", 0.3988, 0.1725, 0.7264], ["Cl", "4e", 0.0662, 0.7341, 0.475], ["Cl", "4e", 0.3896, 0.6025, 0.2665]], "relaxed_in": "r²SCAN+rVV10", "starting_structure": "a calculated one from the Materials Project"}, "values": {"refractive_index_at_long_wavelengths": 2.5, "electronic_permittivity": 6.24, "refractive_index_at_589_nm": 2.74, "refractive_index_at_589_nm_by_polarisation": {"perpendicular to the bc plane": 2.63, "along b": 2.77, "along c": 2.8}, "birefringence_at_long_wavelengths": 0.106, "birefringence_at_589_nm": 0.17, "abbe_number": null, "onset_of_direct_absorption_at_1_per_μm_eV": 2.64, "onset_above_band_gap_eV": 0.11, "onset_of_direct_absorption_at_10_per_μm_eV": 3.07, "direct_absorption_at_589_nm_per_μm": 0, "efficiency_of_an_ideal_solar_cell_0.5_μm_thick_by_direct_absorption_percent": 9.5}, "ground_state": {"method": "r²SCAN+rVV10", "program": "dft", "energy_above_hull_meV_per_atom": 1, "magnetic_order": "none"}, "notes_on_the_results": {"notes": ["Every transition is moved up by 0.41 eV, which makes the least direct gap 2.53 eV, as in HSE06. That is also its band gap.", "The transition across r²SCAN+rVV10's least direct gap, at Γ, is allowed: its Kane energy 2|p|²/m is 2.52 eV, as a mean over polarisations.", "Some polarisation reaches 1 per μm at 2.55 eV, and at 2.96 eV all of them do, a spread of 0.41 eV. The first polarisation lies at 23° from c and the last at 20° from a, 89° apart.", "Up to 10 eV, the mean ε₂, smoothed by 0.1 eV, has peaks of 9.8 at 4.0 eV and 8.0 at 5.9 eV.", "The mean index rises by 0.2727 from 656 to 486 nm, for an Abbe number of 6.4, which doesn't count, since the crystal absorbs at or near those wavelengths.", "Sunlight (AM1.5G) offers 5.8 mA/cm² above the band gap of 2.53 eV, of which a film 500 nm thick on a mirror, with no reflection at its front, absorbs 4.6. With only the radiative loss of a perfect absorber with that gap, a film's efficiency would be 9.5%.", "Spin–orbit coupling, which is left out, narrows the least direct gap by 0.16 eV, and may move the onsets by as much.", "The remaining notes are on the crystal's structure and ground state.", "The ground state's band edges weren't searched for again with spin–orbit coupling, so its gap with that may be too wide."]}, "run_times": {"this_property": ["HSE06 single point with band energies (24 atoms, 12 k-points, bands at 8 k-points): 61 s on 32 vCPUs (AMD EPYC).", "r²SCAN+rVV10 single point with independent-particle optics (24 atoms, 24 k-points, 12-point k-mesh for the optics, 273 bands, k·p interpolation between the k-points): 59 s on 16 vCPUs (AMD EPYC).", "r²SCAN+rVV10 single point with independent-particle optics (24 atoms, 24 k-points, 1 k-point for the optics, 46 empty bands): 32 s on 16 vCPUs (AMD EPYC).", "Together these used 57 vCPU-minutes."]}}